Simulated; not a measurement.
{"formula": "Ag2Ga2SeS3", "space_group": "C2", "property": "point defect", "of": {"defect": "Ag vacancy"}, "method": {"name": "DD-RSH-CAM supercell at one k-point, with the atoms held where r²SCAN left them after a search in PBEsol, and corrected for its size", "program": "VASP 6.6.1, with our DFT code for the band gap and the permittivities, and pydefect 0.10.1 for the correction", "known_error": "This sort of defect wasn't checked systematically, but donors' levels deeper than 0.1 eV were 0.4 eV from measured ones on average, and anion vacancies' 0.2 eV."}, "notes": ["Charges from +1 to −1 were calculated, in a supercell of 48 atoms whose images lie 10.6 Å apart. There, at one mean-value k-point, away from Γ, VASP relaxed six defect structures with PBEsol, and then, with r²SCAN, the best at each charge that the defect held. A relaxation stops, often at its first step in the second functional, once it is predicted to gain under 4 meV more in the first or 8 meV in the second, and that gain is counted. One that runs out of steps may have up to 50 meV left. The size correction (after Kumagai and Oba) uses a static permittivity of 9.4 to 9.6 by axis.", "The remaining notes are on the crystal's structure and ground state.", "r²SCAN puts Cu's and Ag's filled d levels too high, so such a compound's gap is typically 0.6 to 1.1 eV too narrow, and can close."], "caution": "Some of these results are doubtful; see the notes after them.", "values": {"stable_charges": null, "transition_levels": null}, "structure": {"cell": {"a": 11.988, "b": 5.763, "c": 5.877, "beta": 118.54}, "sites": [["Ag", "4c", 0.135, 0, 0.871], ["Ga", "4c", 0.126, 0.4825, 0.3803], ["Se", "2a", 0, 0.7101, 0], ["S", "2b", 0, 0.2732, 0.5], ["S", "4c", 0.249, 0.2322, 0.2919]], "relaxed_in": "r²SCAN", "starting_structure": "a calculated one from the Materials Project"}, "ground_state": {"method": "r²SCAN", "program": "our DFT code", "energy_above_hull_meV_per_atom": 3, "magnetic_order": "none"}, "notes_on_the_results": {"notes": ["VASP then ran DD-RSH-CAM on two of the defect's structures and on the perfect cell, with the atoms held. Those are the states that were stable in r²SCAN or might become so, and the hybrid hasn't tested any other charge. The valence-band top is the perfect cell's highest level, moved by r²SCAN's step from its k-point to the true top, and the gap of 2.5 eV is DD-RSH-CAM's by our DFT code. DD-RSH-CAM's share of exact exchange falls from 100% at short range to 15% at long range, which is the inverse of the crystal's electronic permittivity, and is half way between at 0.4 Å.", "Its levels in DD-RSH-CAM aren't settled, since at a charge of 0 a carrier has a wide orbital, which in so small a cell gains up to 0.3 eV too much by exchange with itself.", "Counting from the valence-band top, the study from r²SCAN's energies, in HSE06's gap of 2.0 eV, has (0/−1) shallow, about 0.083 eV from the valence-band top by a hydrogen-like model.", "These further numbers aren't settled. By DD-RSH-CAM's own states, at 0 and −1, (0/−1) lies 0.27 eV above the valence-band top. The energy of so spread a hole depends on the cell. At its one k-point, the perfect crystal's highest filled level lies 0.19 eV below the valence-band top, and the hole gains up to 0.27 eV by exchange with itself."]}, "run_times": {"this_property": ["Our DFT code, r²SCAN DFPT permittivity and Born charges with their ground state (8 atoms, 128 k-points, 726-point k-mesh for the density and further k-points of its own for the field's response): 1.9 min on 16 vCPUs (AMD EPYC).", "Our DFT code, RPA@r²SCAN dielectric matrix at one q-point with its ground state (8 atoms, 4 k-points, 744 empty bands, 150 eV screening cutoff): 15 s on 16 vCPUs (AMD EPYC).", "Our DFT code, DD-RSH-CAM single point (8 atoms, 100 k-points): 98 s on 16 vCPUs (AMD EPYC).", "Our DFT code, DD-RSH-CAM's screened stand-in single point with band energies (8 atoms, 100 k-points, bands at 3 k-points): 1.9 min on 16 vCPUs (AMD EPYC).", "Our DFT code, r²SCAN single point (8 atoms, 60 k-points): 12 s on 4 vCPUs (AMD EPYC).", "Our DFT code, HSE06 single point with band energies (8 atoms, 100 k-points, bands at 3 k-points): 99 s on 16 vCPUs (AMD EPYC).", "Our DFT code, r²SCAN single point with band energies (8 atoms, 5×5×5 k-mesh, bands at 4 k-points): 16 s on 4 vCPUs (AMD EPYC).", "Our DFT code, r²SCAN DFPT Γ-point phonons, permittivity and Born charges with their ground state (8 atoms, 128 k-points, 726-point k-mesh for the density and further k-points of its own for the field's response): 2.3 min on 16 vCPUs (AMD EPYC).", "pydefect, finite-size charge corrections, 7 runs: 2 to 3 s each on 4 vCPUs (AMD EPYC), summing to 20 s.", "Its runs, timed or not, include those on the perfect crystal, and the semilocal search for the defect's structures."]}}